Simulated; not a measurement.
{"subject": "A step of wet etching: the Si–Ge bond of Si(OSiH₃)₃–GeH₃, attacked in water by OH⁻, with 3 further water molecules", "context": "The cluster is a free molecule that stands for one site of SiGe under its native oxide, with no lattice to hold it. The etchant is met in TMAH, KOH and ammonia baths. Clusters and etchants are crossed systematically, so this needn't be a workable etch, and one step's rate isn't a film's etch rate.", "cluster_smiles": "[SiH3]O[Si:1](O[SiH3])(O[SiH3])[GeH3:2]", "etchant_smiles": "[OH-:3]", "numbered_atoms": "1 is the centre, 2 leaves it, and 3 or an atom like it attacks. Protons on N, O, S and halogens are free to move, so the names are of the starting forms.", "total_charge": -1, "method": {"search": "A learned potential (OrbMol-v2), with a correction for the solvent that we fitted to DFT, searched at random for the complexes, intermediates and saddles, with protons passing directly or by way of the other molecules. It kept only paths on which the named etchant breaks the named bond, though a water may bind the centre too, and which leave the cluster's other bonds whole. So an attack by another of the molecules, on another bond or on a capping group may be faster. Most of that search ran on a quicker network that we taught to copy the potential, which then refined the lowest. All structures are closed shells, so no path by way of radicals, or of the solid's own electrons and holes, was searched.", "structures_and_vibrations": "B3LYP-D4 in PySCF, in a C-PCM continuum of water with SMD's radii (but at least 2 Å for metals), then converged the lowest candidates, followed each saddle downhill to both its ends by relaxations in short steps, and gave the vibrations, by differences of its forces. Its basis is def2-SVP on H to F, and def2-TZVP on heavier atoms without the main groups' f functions, with diffuse functions on N, chalcogens and halogens. Every structure, vibration and energy here is from DFT or beyond. ", "energies": "Final energies are single points by PySCF, in the def2-TZVPD basis with density fitting, in SMD's continuum of water at 25 °C, with SMD18's radii for Br and I and at least 2 Å for each metal. Elements past Kr have def2's scalar-relativistic core potentials, and there is no other relativity, no spin–orbit coupling and no counterpoise correction. The second continuum is C-PCM, with 1.2 times the van der Waals radii (1.32 Å for H, and at least 2.4 Å for metals) and no surface tensions. The values in a vacuum are on the same structures. There most ions with two or more negative charges don't bind their last electrons, which only the basis holds in. CCSD(T) is a composite estimate of its basis limit in a vacuum, with ωB97M-V's solvation energy added: Hartree–Fock in quadruple zeta, MP2's correlation extrapolated from triple and quadruple zeta (both by PySCF), and Psi4's DLPNO-CCSD(T) less its local MP2 in triple zeta, with its normal cut-offs, but for a tight one on pairs and looser ones on triples. The bases are jun-cc-pV(n+d)Z for H, B to F and Al to Cl, cc-pwCVnZ for the d block, and aug-cc-pwCVnZ less its highest diffuse shell for the heavier p block, with core potentials from Cu on. The d block's outer cores and the heavier p block's d shells are correlated, and other cores are frozen. On 14 small reactions of ours, the local approximation was 0.014 eV (0.6% of their mean size) from canonical CCSD(T) on average, and at most 0.04 eV (3%), and bound every complex a little too weakly.", "charges_and_bond_orders": "Charges, Wiberg's bond orders (both in intrinsic atomic orbitals) and frontier levels are ωB97M-V's in SMD. Atoms are numbered by their lines in that point's own structure, and angles are in degrees.", "free_energies": "A free energy adds to each method's energy the zero-point and thermal terms of a rigid rotor and harmonic oscillator, with Grimme's free-rotor entropy for soft modes, at 1 mol/L. Each state is the lowest arrangement that was found for it, with no symmetry number or entropy of conformers, so values are for one bond. Changes of conformer and of hydrogen bonds, the moves of protons away from an intermediate's centre or within the reactants' and products' complexes, and a metal's uptake of water are all taken to be fast.", "barriers_and_rates": "The barrier is the largest rise in free energy along the path, from the separate reactants, their complex, or any intermediate that is reached before that rise's top. B3LYP-D4, with estimated thermal terms, judges which minima off the path are so reached. But where such a minimum seemed deep enough to raise the barrier, and its way in lay within about 30 kJ/mol of that top, ωB97M-V at 25 °C settles it for all methods. Every method's barrier is along the path that is lowest by ωB97M-V, which needn't be its own lowest. Rates are Eyring's, with no tunnelling or recrossing. The continuum is that of pure water at 25 °C at every temperature, which is a rough stand-in for a hot or concentrated bath, and its own entropy is counted in the energy. Bringing molecules together costs a gas's entropy here, so a barrier from the separate reactants probably grows too fast with temperature, by roughly 15 kJ/mol in 100 K, and these rates give no reliable activation energy."}, "known_errors": "These calculations missed their check against measurements, in every method. On 31 measured rates of molecules in water, ωB97M-V's barriers are 13 kJ/mol (17%) off on average, which is over a hundredfold in rate. It orders 49 of 53 clearly different pairs of molecules' rates rightly, but its differences are about as far off as the measured ones are large. Against 19 etch rates of Si, Ge and their compounds, each taken as one site's barrier, it's 27 kJ/mol (30%) off, and orders only 16 of 21 clear pairs rightly, so it doesn't predict selectivities. Its 22 activation energies are 30 kJ/mol (51%) too low on average. No molecule tested an oxidation, fluoride's attack on Si, or any bond of Si or Ge but Si–O, and nothing tested HfO₂, ZrO₂, a low-k film or any III–V compound but AlN. For bonds of Ge, ωB97M-V rightly makes SiGe slower than Si in TMAH, but with a barrier 40 kJ/mol (46%) too high. That of Ge in H₂O₂ is 57 (83%) too high, which wrongly makes it slower than Si there, though it really etches far faster. Water's own path also runs in such a bath, so a barrier above water's doesn't mean that this etchant slows the step. In our own tests, three new searches in place of the one, with an earlier and less thorough way of following them up, moved 102 barriers by 4 kJ/mol (6%) on average, 13 of them by over 10, and by at most 26. Converging and vibrating the structures again in a triple-zeta basis on every atom moved 21 smaller cases' barriers by 1.2 kJ/mol (1.4%) on average, and by at most 4. The forces leave out the grid's response. Adding it, on a finer grid, moved 34 structures' free energies by 0.3 kJ/mol on average (0.4% of a typical barrier), and by at most 3.", "separate_reactants": {"about": "The zero of every level is the cluster alone at 1 mol/L, and the etchant together with its waters at 1 mol/L, each in the continuum.", "cluster": {"centre": "Si3", "centre's_charge": 1.56, "centre's_neighbours": [{"atoms": "Si3–Ge4", "group": "GeH₃, which leaves", "length_ang": 2.369, "bond_order": 0.91, "charge": 0.18}, {"atoms": "Si3–O2", "group": "O(Si)", "length_ang": 1.633, "bond_order": 0.73, "charge": -1.01, "hydrogen_bonds_accepted": 0, "angle_from_the_leaving_atom": 110}, {"atoms": "Si3–O5", "group": "O(Si)", "length_ang": 1.633, "bond_order": 0.73, "charge": -1.01, "hydrogen_bonds_accepted": 0, "angle_from_the_leaving_atom": 110}, {"atoms": "Si3–O7", "group": "O(Si)", "length_ang": 1.633, "bond_order": 0.73, "charge": -1.01, "hydrogen_bonds_accepted": 0, "angle_from_the_leaving_atom": 110}], "highest_filled_eV": -10.067, "lowest_empty_eV": 0.827, "imaginary_modes_counted_as_real_per_cm": ["12i"]}, "etchant_with_its_waters": {"molecules": "OH⁻ + 3 H₂O", "highest_filled_eV": -9.85}}, "mechanism": "associative: the centre takes a new group, and the bond breaks afterwards", "lowest_path_found": [{"point": "the reactants' complex", "molecules": "GeSi₄H₁₂O₃ + OH⁻ + 3 H₂O", "free_energy_at_25_C_kJ_per_mol": {"ωB97M-V": 35.8, "PBE0-D3(BJ)": 36.9, "r²SCAN-D4": 34.2, "LC-ωPBE-D3(BJ)": 38.3, "ωB97M-V in C-PCM": 44.2}, "energy_without_thermal_terms_by_ωB97M-V_kJ_per_mol": -30.2, "centre": "Si3", "centre's_charge": 1.54, "centre's_neighbours": [{"atoms": "Si3–Ge8", "group": "GeH₃, which leaves", "length_ang": 2.372, "bond_order": 0.91, "charge": 0.18}, {"atoms": "Si3–O2", "group": "O(Si)", "length_ang": 1.638, "bond_order": 0.73, "charge": -1.0, "hydrogen_bonds_accepted": 1, "angle_from_the_leaving_atom": 111}, {"atoms": "Si3–O4", "group": "O(Si)", "length_ang": 1.631, "bond_order": 0.74, "charge": -1.0, "hydrogen_bonds_accepted": 0, "angle_from_the_leaving_atom": 110}, {"atoms": "Si3–O6", "group": "O(Si)", "length_ang": 1.641, "bond_order": 0.71, "charge": -1.0, "hydrogen_bonds_accepted": 1, "angle_from_the_leaving_atom": 112}], "imaginary_modes_counted_as_real_per_cm": ["26i"]}, {"point": "saddle 1", "what": "Between the two ends of its descents, Si3–O9 forms.", "unstable_mode_per_cm": "78i", "that_mode_mostly_changes": ["Si3–O9"], "free_energy_at_25_C_kJ_per_mol": {"ωB97M-V": 43.9, "PBE0-D3(BJ)": 51.3, "r²SCAN-D4": 41.9, "LC-ωPBE-D3(BJ)": 52.0, "ωB97M-V in C-PCM": 41.8}, "energy_without_thermal_terms_by_ωB97M-V_kJ_per_mol": -35.1, "centre": "Si3", "centre's_charge": 1.53, "centre's_neighbours": [{"atoms": "Si3–Ge8", "group": "GeH₃, which leaves", "length_ang": 2.368, "bond_order": 0.9, "charge": 0.18}, {"atoms": "Si3–O2", "group": "O(Si)", "length_ang": 1.642, "bond_order": 0.72, "charge": -1.0, "hydrogen_bonds_accepted": 0, "angle_from_the_leaving_atom": 117}, {"atoms": "Si3–O4", "group": "O(Si)", "length_ang": 1.641, "bond_order": 0.71, "charge": -1.0, "hydrogen_bonds_accepted": 0, "angle_from_the_leaving_atom": 118}, {"atoms": "Si3–O6", "group": "O(Si)", "length_ang": 1.676, "bond_order": 0.66, "charge": -1.02, "hydrogen_bonds_accepted": 0, "angle_from_the_leaving_atom": 101}, {"atoms": "Si3–O9", "group": "OH", "length_ang": 2.573, "bond_order": 0.14, "charge": -0.9, "hydrogen_bonds_accepted": 2, "angle_from_the_leaving_atom": 76}], "other_imaginary_modes_counted_as_real_per_cm": ["20i"]}, {"point": "intermediate 1", "what": "an adduct", "molecules": "GeSi₄H₁₃O₄⁻ + 3 H₂O", "free_energy_at_25_C_kJ_per_mol": {"ωB97M-V": -0.9, "PBE0-D3(BJ)": 8.2, "r²SCAN-D4": 0.9, "LC-ωPBE-D3(BJ)": 7.9, "ωB97M-V in C-PCM": -6.2}, "energy_without_thermal_terms_by_ωB97M-V_kJ_per_mol": -88.3, "centre": "Si3", "centre's_charge": 1.55, "centre's_neighbours": [{"atoms": "Si3–Ge8", "group": "GeH₃, which leaves", "length_ang": 2.401, "bond_order": 0.83, "charge": 0.09}, {"atoms": "Si3–O2", "group": "O(Si)", "length_ang": 1.763, "bond_order": 0.53, "charge": -1.02, "hydrogen_bonds_accepted": 0, "angle_from_the_leaving_atom": 88}, {"atoms": "Si3–O4", "group": "O(Si)", "length_ang": 1.811, "bond_order": 0.49, "charge": -1.01, "hydrogen_bonds_accepted": 1, "angle_from_the_leaving_atom": 91}, {"atoms": "Si3–O6", "group": "O(Si)", "length_ang": 1.687, "bond_order": 0.65, "charge": -1.0, "hydrogen_bonds_accepted": 0, "angle_from_the_leaving_atom": 119}, {"atoms": "Si3–O9", "group": "OH", "length_ang": 1.697, "bond_order": 0.68, "charge": -0.87, "hydrogen_bonds_accepted": 1, "angle_from_the_leaving_atom": 123}]}, {"point": "saddle 2", "what": "Between the two ends of its descents, Si3–Ge8 breaks.", "unstable_mode_per_cm": "88i", "that_mode_mostly_changes": ["Si3–Ge8"], "free_energy_at_25_C_kJ_per_mol": {"ωB97M-V": 7.3, "PBE0-D3(BJ)": 18.1, "r²SCAN-D4": 11.0, "LC-ωPBE-D3(BJ)": 27.9, "ωB97M-V in C-PCM": 2.3}, "energy_without_thermal_terms_by_ωB97M-V_kJ_per_mol": -73.9, "centre": "Si3", "centre's_charge": 1.77, "centre's_neighbours": [{"atoms": "Si3–Ge8", "group": "GeH₃, which leaves", "length_ang": 2.884, "bond_order": 0.4, "charge": -0.24}, {"atoms": "Si3–O2", "group": "O(Si)", "length_ang": 1.709, "bond_order": 0.59, "charge": -1.0, "hydrogen_bonds_accepted": 1, "angle_from_the_leaving_atom": 175}, {"atoms": "Si3–O4", "group": "O(Si)", "length_ang": 1.648, "bond_order": 0.7, "charge": -1.0, "hydrogen_bonds_accepted": 0, "angle_from_the_leaving_atom": 79}, {"atoms": "Si3–O6", "group": "O(Si)", "length_ang": 1.647, "bond_order": 0.69, "charge": -1.0, "hydrogen_bonds_accepted": 0, "angle_from_the_leaving_atom": 89}, {"atoms": "Si3–O9", "group": "OH", "length_ang": 1.668, "bond_order": 0.71, "charge": -0.86, "hydrogen_bonds_accepted": 1, "angle_from_the_leaving_atom": 86}]}, {"point": "intermediate 2", "what": "an intermediate with the bond broken and a new group on the centre", "molecules": "Si₄H₁₀O₄ + GeH₃⁻ + 3 H₂O", "free_energy_at_25_C_kJ_per_mol": {"ωB97M-V": -42.9, "PBE0-D3(BJ)": -32.7, "r²SCAN-D4": -41.6, "LC-ωPBE-D3(BJ)": -17.4, "ωB97M-V in C-PCM": -48.4}, "energy_without_thermal_terms_by_ωB97M-V_kJ_per_mol": -115.3, "centre": "Si3", "centre's_charge": 1.94, "centre's_neighbours": [{"atoms": "Si3–Ge8", "group": "GeH₃, which leaves", "length_ang": 4.428, "bond_order": 0, "charge": -0.42}, {"atoms": "Si3–O2", "group": "O(Si)", "length_ang": 1.619, "bond_order": 0.73, "charge": -1.01, "hydrogen_bonds_accepted": 0, "angle_from_the_leaving_atom": 66}, {"atoms": "Si3–O4", "group": "O(Si)", "length_ang": 1.624, "bond_order": 0.73, "charge": -1.01, "hydrogen_bonds_accepted": 0, "angle_from_the_leaving_atom": 167}, {"atoms": "Si3–O6", "group": "O(Si)", "length_ang": 1.621, "bond_order": 0.72, "charge": -1.01, "hydrogen_bonds_accepted": 0, "angle_from_the_leaving_atom": 63}, {"atoms": "Si3–O9", "group": "OH", "length_ang": 1.626, "bond_order": 0.77, "charge": -0.91, "hydrogen_bonds_accepted": 1, "angle_from_the_leaving_atom": 86}]}, {"point": "saddle 3", "what": "Between the two ends of its descents, H29 moves from O11 to Ge8.", "unstable_mode_per_cm": "1338i", "that_mode_mostly_changes": ["O11–H29", "Ge8–H29"], "free_energy_at_25_C_kJ_per_mol": {"ωB97M-V": -29.5, "PBE0-D3(BJ)": -24.9, "r²SCAN-D4": -40.3, "LC-ωPBE-D3(BJ)": -12.6, "ωB97M-V in C-PCM": -37.6}, "energy_without_thermal_terms_by_ωB97M-V_kJ_per_mol": -87.9, "centre": "Si3", "centre's_charge": 1.91, "centre's_neighbours": [{"atoms": "Si3–Ge8", "group": "GeH₃, which leaves", "length_ang": 3.985, "bond_order": 0, "charge": -0.12}, {"atoms": "Si3–O2", "group": "O(Si)", "length_ang": 1.628, "bond_order": 0.72, "charge": -1.01, "hydrogen_bonds_accepted": 0, "angle_from_the_leaving_atom": 157}, {"atoms": "Si3–O4", "group": "O(Si)", "length_ang": 1.635, "bond_order": 0.7, "charge": -1.01, "hydrogen_bonds_accepted": 0, "angle_from_the_leaving_atom": 87}, {"atoms": "Si3–O6", "group": "O(Si)", "length_ang": 1.631, "bond_order": 0.71, "charge": -1.01, "hydrogen_bonds_accepted": 0, "angle_from_the_leaving_atom": 84}, {"atoms": "Si3–O11", "group": "OH", "length_ang": 1.611, "bond_order": 0.82, "charge": -0.96, "hydrogen_bonds_accepted": 2, "angle_from_the_leaving_atom": 46}], "other_changing_bonds": [{"atoms": "Ge8–H29", "length_ang": 1.847, "bond_order": 0.55}, {"atoms": "O11–H29", "length_ang": 1.257, "bond_order": 0.37}]}, {"point": "the products' complex", "molecules": "Si₄H₉O₄⁻ + GeH₄ + 3 H₂O", "free_energy_at_25_C_kJ_per_mol": {"ωB97M-V": -117.3, "PBE0-D3(BJ)": -98.8, "r²SCAN-D4": -113.2, "LC-ωPBE-D3(BJ)": -108.1, "ωB97M-V in C-PCM": -113.0}, "energy_without_thermal_terms_by_ωB97M-V_kJ_per_mol": -178.9, "centre": "Si3", "centre's_charge": 1.87, "centre's_neighbours": [{"atoms": "Si3–Ge8", "group": "GeH₄, which leaves", "length_ang": 4.276, "bond_order": 0, "charge": 0.39}, {"atoms": "Si3–O2", "group": "O(Si)", "length_ang": 1.64, "bond_order": 0.69, "charge": -1.01, "hydrogen_bonds_accepted": 0}, {"atoms": "Si3–O4", "group": "O(Si)", "length_ang": 1.647, "bond_order": 0.69, "charge": -1.02, "hydrogen_bonds_accepted": 0}, {"atoms": "Si3–O6", "group": "O(Si)", "length_ang": 1.643, "bond_order": 0.69, "charge": -1.01, "hydrogen_bonds_accepted": 0}, {"atoms": "Si3–O9", "group": "O", "length_ang": 1.585, "bond_order": 0.93, "charge": -1.04, "hydrogen_bonds_accepted": 3}]}], "barrier": {"at_25_C_kJ_per_mol": {"ωB97M-V": 43.9, "PBE0-D3(BJ)": 51.3, "r²SCAN-D4": 41.9, "LC-ωPBE-D3(BJ)": 52.0, "ωB97M-V in C-PCM": 44.2}, "range_over_the_methods_kJ_per_mol": 10.1, "that_range_as_percent_of_ωB97M-V's_barrier": 23, "by_ωB97M-V_it_runs": "from the separate reactants to saddle 1", "its_parts_by_ωB97M-V_kJ_per_mol": {"energy_in_a_vacuum": -107.9, "the_continuum": 72.8, "zero_point_energy": 14.4, "thermal_enthalpy": -5.1, "minus_T_times_entropy": 69.7}, "the_same_rise_by_the_structures'_B3LYP-D4_kJ_per_mol": 58.7}, "rates": [{"celsius": 25, "barrier_by_ωB97M-V_kJ_per_mol": 43.9, "log10_of_the_rate_per_second_with_1_mol_per_L_of_etchant": {"ωB97M-V": 5.1, "PBE0-D3(BJ)": 3.8, "r²SCAN-D4": 5.5, "LC-ωPBE-D3(BJ)": 3.7, "ωB97M-V in C-PCM": 5.1}, "log10_of_the_dilute_rate_constant_from_the_separate_reactants_by_ωB97M-V_L_per_mol_s": 5.1}, {"celsius": 80, "barrier_by_ωB97M-V_kJ_per_mol": 56.0, "log10_of_the_rate_per_second_with_1_mol_per_L_of_etchant": {"ωB97M-V": 4.6, "PBE0-D3(BJ)": 3.5, "r²SCAN-D4": 4.9, "LC-ωPBE-D3(BJ)": 3.4, "ωB97M-V in C-PCM": 4.8}}], "net_reaction": {"about": "That bond's reaction with the neutral reagent, between separate molecules in the continuum with no explicit water, each at 1 mol/L but for water, which is pure. Against eight measured equilibria, ωB97M-V's net reactions are 28 kJ/mol (109%) too favourable for the four in which HF replaces a borate's OH, and 6 (47%) off on average for the rest.", "smiles": "O + [SiH3]O[Si]([GeH3])(O[SiH3])O[SiH3] >> O[Si](O[SiH3])(O[SiH3])O[SiH3] + [GeH4]", "free_energy_at_25_C_kJ_per_mol": {"ωB97M-V": -110.4, "PBE0-D3(BJ)": -95.1, "r²SCAN-D4": -109.7, "LC-ωPBE-D3(BJ)": -100.6, "CCSD(T)": -107.8, "ωB97M-V in C-PCM": -114.5}, "energy_without_thermal_terms_by_ωB97M-V_kJ_per_mol": -94.7}, "other_saddles_or_held_points": {"about": "These are the structures' own B3LYP-D4 energies, with no thermal terms, above the reactants' complex. None is on the paths above.", "list": [{"between": ["the products' complex", "an intermediate with the bond broken and a new group on the centre"], "is_a_saddle": true, "energy_kJ_per_mol": -23.5, "changing_bonds_ang": ["Ge–H 1.95", "O–H 1.16"]}, {"between": ["intermediate 2", "an intermediate with the bond broken and a new group on the centre"], "is_a_saddle": true, "energy_kJ_per_mol": -22.1, "changing_bonds_ang": ["O–H 1.42", "O–H 1.23", "O–H 1.07", "O–H 1.19"]}]}, "starts_in_the_search": 7937, "series": ["Si–GeH₃, with GeH₃ or OSiH₃ on the centre, in which what changes is the number of OSiH₃ groups on the centre", "Si(OSiH₃)₃–GeH₃ with each etchant"], "structures_ang": {"the separate cluster": ["Si -0.483 2.704 -0.866", "O 0.263 1.235 -0.905", "Si 0.215 -0.350 -0.514", "Ge 0.981 -1.669 -2.326", "O 1.154 -0.593 0.800", "Si 1.936 0.060 2.096", "O -1.324 -0.743 -0.133", "Si -2.411 -1.137 1.043", "H -0.449 3.286 -2.228", "H -1.888 2.546 -0.420", "H 0.243 3.590 0.074", "H 2.423 -1.278 -2.706", "H 0.963 -3.164 -1.949", "H 0.078 -1.466 -3.559", "H 1.180 -0.258 3.330", "H 2.036 1.531 1.937", "H 3.291 -0.533 2.173", "H -3.071 -2.410 0.670", "H -1.714 -1.292 2.342", "H -3.423 -0.060 1.142"], "the reactants' complex": ["Si -0.938 -0.707 2.787", "O -0.373 0.202 1.517", "Si 0.932 0.260 0.528", "O 2.213 -0.329 1.348", "Si 3.282 -1.550 1.643", "O 0.618 -0.734 -0.739", "Si 1.227 -1.233 -2.199", "Ge 1.356 2.490 -0.161", "O -2.475 2.134 0.660", "O -3.145 0.449 -1.225", "O -2.178 -1.857 -0.447", "O -1.386 1.143 -3.019", "H -0.353 -0.192 4.047", "H -2.409 -0.571 2.819", "H -0.547 -2.124 2.603", "H 3.391 -1.729 3.109", "H 4.602 -1.181 1.081", "H 2.802 -2.803 1.014", "H 2.373 -2.141 -1.952", "H 1.688 -0.061 -2.978", "H 0.155 -1.953 -2.915", "H 2.722 2.557 -0.871", "H 1.391 3.421 1.066", "H 0.273 2.992 -1.133", "H -1.733 1.656 1.066", "H -2.785 1.504 -0.072", "H -4.061 0.476 -1.536", "H -2.602 -0.987 -0.750", "H -1.229 -1.654 -0.443", "H -2.089 0.881 -2.331", "H -0.725 1.641 -2.517"], "saddle 1": ["Si -2.953 -0.002 0.054", "O -1.818 0.292 -1.104", "Si -0.251 -0.045 -1.456", "O 0.813 0.876 -0.612", "Si 1.019 1.973 0.590", "O -0.112 0.617 -2.989", "Si 0.481 2.003 -3.639", "Ge 0.311 -2.307 -1.878", "O -0.414 -1.150 0.863", "O -0.944 -0.445 3.298", "O 1.761 -0.246 3.905", "O 2.085 -1.471 1.436", "H -2.682 0.724 1.312", "H -3.168 -1.445 0.302", "H -4.217 0.544 -0.511", "H -0.099 1.931 1.559", "H 2.298 1.696 1.279", "H 1.081 3.332 -0.007", "H 1.958 2.065 -3.501", "H 0.129 2.022 -5.079", "H -0.105 3.199 -2.980", "H -0.743 -3.279 -1.308", "H 1.677 -2.686 -1.273", "H 0.403 -2.584 -3.401", "H -0.820 -2.025 0.801", "H -0.767 -0.700 2.319", "H -1.432 0.390 3.255", "H 2.034 -0.643 3.046", "H 0.779 -0.237 3.818", "H 2.593 -1.044 0.733", "H 1.100 -1.356 1.165"], "intermediate 1": ["Si 0.455 -3.232 -0.566", "O 0.856 -1.664 -0.638", "Si 0.269 -0.003 -0.564", "O -0.328 1.704 -0.469", "Si 0.168 3.004 -1.330", "O 1.139 0.400 -1.953", "Si 2.153 -0.505 -2.878", "Ge 1.355 0.200 1.567", "O -1.332 -0.537 -0.744", "O -2.551 -1.951 1.338", "O -1.996 2.152 1.605", "O -2.013 -0.005 3.288", "H -0.772 -3.553 -1.345", "H 0.229 -3.681 0.836", "H 1.572 -4.043 -1.124", "H -0.518 4.195 -0.756", "H -0.195 2.933 -2.769", "H 1.632 3.242 -1.225", "H 2.636 0.395 -3.958", "H 3.333 -0.990 -2.122", "H 1.473 -1.659 -3.518", "H 2.891 0.008 1.425", "H 1.183 1.540 2.333", "H 0.923 -0.906 2.570", "H -1.367 2.013 0.849", "H -2.122 -1.522 0.566", "H -2.386 -1.314 2.069", "H -1.676 2.949 2.054", "H -1.951 0.207 -0.798", "H -1.962 0.791 2.700", "H -1.097 -0.172 3.557"], "saddle 2": ["Si -0.770 1.301 -2.031", "O 0.163 0.923 -0.727", "Si -0.195 0.028 0.684", "O 0.091 1.237 1.768", "Si 0.427 2.851 1.653", "O -1.760 -0.298 0.287", "Si -2.919 -1.441 0.534", "Ge -0.605 -1.344 3.188", "O 0.973 -1.123 0.384", "O 2.844 1.280 -1.317", "O 2.538 -0.529 -3.466", "O 0.830 -2.320 -2.126", "H 0.078 2.101 -2.946", "H -1.235 0.086 -2.744", "H -1.948 2.112 -1.638", "H 0.370 3.396 3.029", "H 1.782 3.074 1.095", "H -0.574 3.546 0.809", "H -2.362 -2.807 0.391", "H -3.949 -1.219 -0.509", "H -3.544 -1.299 1.870", "H -1.124 -2.796 3.575", "H -1.549 -0.508 4.149", "H 0.698 -1.328 4.096", "H 1.034 -1.805 1.070", "H 1.910 1.173 -1.023", "H 3.371 0.867 -0.615", "H 1.928 -1.177 -3.048", "H 2.714 0.120 -2.750", "H -0.086 -2.184 -2.412", "H 0.870 -1.920 -1.228"], "intermediate 2": ["Si 2.458 -1.979 1.867", "O 1.737 -0.529 1.560", "Si 0.382 0.308 1.274", "O -0.209 0.868 2.678", "Si -1.558 1.300 3.521", "O -0.719 -0.675 0.601", "Si -1.838 -1.074 -0.533", "Ge 1.718 -2.132 -2.171", "O 0.691 1.605 0.343", "O -0.861 1.981 -3.169", "O 1.601 1.262 -2.080", "O -1.586 2.885 -0.657", "H 3.161 -1.877 3.168", "H 3.438 -2.269 0.798", "H 1.443 -3.055 1.938", "H -1.239 1.223 4.964", "H -1.945 2.686 3.165", "H -2.672 0.377 3.197", "H -2.152 -2.513 -0.388", "H -3.067 -0.274 -0.305", "H -1.324 -0.801 -1.894", "H 0.843 -2.886 -3.287", "H 0.959 -2.827 -0.945", "H 2.905 -3.212 -2.204", "H 0.769 1.475 -2.569", "H -1.230 2.286 -2.305", "H -1.340 1.162 -3.368", "H 1.704 0.274 -2.168", "H 1.097 1.466 -0.574", "H -2.356 2.454 -0.256", "H -0.808 2.489 -0.202"], "saddle 3": ["Si 3.416 0.131 0.177", "O 1.960 0.786 -0.223", "Si 0.373 0.867 0.129", "O 0.208 0.951 1.754", "Si -0.526 0.335 3.091", "O -0.172 2.272 -0.495", "Si -1.321 3.445 -0.391", "Ge -3.475 -0.163 0.004", "O 0.747 -2.746 0.522", "O 2.108 -3.229 -1.929", "O -0.418 -0.403 -0.468", "O 0.289 -1.409 -2.874", "H 3.361 -0.449 1.541", "H 4.439 1.201 0.130", "H 3.767 -0.927 -0.799", "H -1.664 1.203 3.475", "H -1.016 -1.038 2.829", "H 0.467 0.310 4.191", "H -0.646 4.764 -0.338", "H -2.141 3.255 0.830", "H -2.191 3.385 -1.588", "H -4.201 1.074 -0.650", "H -3.932 0.018 1.502", "H -4.450 -1.319 -0.441", "H 1.276 -3.005 -0.262", "H 2.971 -2.794 -1.861", "H 0.268 -1.945 0.215", "H 1.517 -2.553 -2.346", "H -1.663 -0.342 -0.302", "H 0.642 -0.680 -3.406", "H 0.008 -0.992 -2.016"], "the products' complex": ["Si 1.434 -2.106 1.771", "O 0.727 -0.638 1.569", "Si -0.333 0.192 0.632", "O -1.630 0.511 1.595", "Si -3.267 0.419 1.667", "O 0.390 1.638 0.344", "Si 0.332 2.927 -0.674", "Ge 3.833 0.736 -0.160", "O -0.743 -0.576 -0.693", "O 1.044 -0.985 -2.621", "O -2.638 0.632 -2.127", "O -1.867 -2.969 -0.359", "H 0.624 -2.927 2.705", "H 1.555 -2.819 0.478", "H 2.782 -1.900 2.351", "H -3.878 1.631 1.068", "H -3.759 -0.780 0.943", "H -3.664 0.329 3.092", "H -0.983 3.608 -0.561", "H 1.406 3.869 -0.285", "H 0.532 2.497 -2.078", "H 3.278 1.743 -1.181", "H 3.483 1.187 1.266", "H 5.363 0.651 -0.313", "H 0.387 -0.828 -1.884", "H 1.908 -0.864 -2.201", "H 3.226 -0.651 -0.429", "H -1.936 0.159 -1.596", "H -3.459 0.163 -1.923", "H -1.447 -2.071 -0.489", "H -2.702 -2.778 0.093"]}, "run_times": ["search by a learned potential (OrbMol-v2) plus a model of solvation (31 atoms): 603 s on 32 vCPUs (AMD EPYC).", "convergence of saddles, with the descents to their ends, by B3LYP-D4 in C-PCM water, in PySCF, 5 runs (31 atoms): 941 to 1,411 s each on 16 vCPUs (AMD EPYC, Intel Xeon).", "relaxation of the lowest candidates by B3LYP-D4 in C-PCM water, in PySCF, 4 runs (31 atoms): 625 to 1,260 s each on 16 vCPUs (AMD EPYC, Intel Xeon).", "vibrations by B3LYP-D4 in C-PCM water, in PySCF, 7 runs (31 atoms): 704 to 1,129 s each on 32 vCPUs (AMD EPYC, Intel Xeon).", "def2-TZVPD single points in PySCF, in four functionals in SMD water, and in ωB97M-V also in C-PCM and a vacuum, 9 runs (31 atoms): 744 to 876 s each on 8 vCPUs (AMD EPYC, Intel Xeon).", "search by a learned potential (OrbMol-v2) plus a model of solvation, 3 runs (11 to 20 atoms): 200 to 298 s each on 16 vCPUs (AMD EPYC, Intel Xeon).", "relaxation of the lowest candidates by B3LYP-D4 in C-PCM water, in PySCF, 2 runs (18 to 20 atoms): 370 to 395 s each on 8 vCPUs (AMD EPYC).", "vibrations by B3LYP-D4 in C-PCM water, in PySCF, 2 runs (18 to 20 atoms): 315 to 581 s each on 16 vCPUs (AMD EPYC).", "relaxation of the lowest candidates by B3LYP-D4 in C-PCM water, in PySCF, 3 runs (3 to 11 atoms): 17 to 108 s each on 4 vCPUs (AMD EPYC).", "vibrations by B3LYP-D4 in C-PCM water, in PySCF, 3 runs (3 to 11 atoms): 7 to 101 s each on 4 vCPUs (AMD EPYC).", "search by a learned potential (OrbMol-v2) plus a model of solvation, 2 runs (3 to 5 atoms): 10 to 15 s each on 4 vCPUs (AMD EPYC).", "def2-TZVPD single points in PySCF, in four functionals in SMD water, and in ωB97M-V also in C-PCM and a vacuum, 5 runs (3 to 20 atoms): 18 to 471 s each on 4 vCPUs (AMD EPYC)."]}